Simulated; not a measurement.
{"formula": "HoOsB4", "space_group": "Pbam", "property": "Mössbauer parameters", "of": {"nucleus": "189Os"}, "method": {"name": "r²SCAN", "program": "our DFT code", "known_error": "These runs use's own PAW data, which differ from the ground state's."}, "notes": ["The parameters are for atoms at rest. Velocities are for the γ ray of 36.2 keV. The coupling is eQVzz, for the ground level's tabulated quadrupole moment Q of +860 mb (Stone, IAEA, INDC(NDS)-0833, 2021).", "The isomer shift is against a source of ¹⁸⁹Ir, from the density at the nucleus by a straight line that is fitted to the measured shifts of 5 sites. So few sites, none of them in an alloy, make the known error itself unsure, and three of them are complex ions, which we calculated in salts of our own choice. We haven't compared this nucleus's calculated couplings with measured ones. Any hyperfine field from the 4f moments of Ho is left out.", "Spin–orbit coupling is left out, which can move the gradients at and beside Os. In our tests it moved some heavy elements' by next to nothing, and Bi's in Bi₂Se₃ by over half.", "The remaining notes are on the crystal's structure and ground state.", "Ho is calculated as trivalent, with its 4f electrons held in the core, so their moment and levels are left out. Its PAW file is pslibrary's, regenerated with an added f projector that was set by agreement with VASP.", "The ground state's values with spin–orbit coupling are our DFT code's without it, plus the changes that VASP finds in r²SCAN, since our DFT code can't add it with our PAW files that hold 4f electrons in the core."], "values": {"sites": {"Os": {"isomer_shift_mm_per_s": 0.12, "quadrupole_coupling_mm_per_s": 4.87, "Vzz_1e21_V_per_m2": 6.84, "asymmetry": 0.54, "Vzz_axis": "along c"}}}, "structure": {"cell": {"a": 5.937, "b": 11.486, "c": 3.554}, "sites": [["Ho", "4g", 0.1283, 0.1501, 0], ["Os", "4g", 0.1412, 0.4064, 0], ["B", "4h", 0.0247, 0.6914, 0.5], ["B", "4h", 0.1125, 0.5468, 0.5], ["B", "4h", 0.1363, 0.9701, 0.5], ["B", "4h", 0.2105, 0.8143, 0.5]], "relaxed_in": "r²SCAN", "starting_structure": "a calculated one from the Materials Project"}, "ground_state": {"method": "r²SCAN", "program": "our DFT code", "energy_above_hull_meV_per_atom": 0, "magnetic_order_without_4f_moments": "none"}, "notes_on_the_results": {"notes": ["By Löwdin's projections in our DFT code, Os's d orbitals hold 6.78 electrons, and dxy + dx²−y² − (dxz + dyz)/2 − dz² is +0.26, with z along the axis of Vzz. These counts move charge from anions to cations, so they compare only between sites with like neighbours, and to about 0.03 electron. A positive imbalance makes Vzz more positive, but uneven p orbitals, which aren't counted, often outweigh it."]}, "run_times": {"this_property": ["Our DFT code, r²SCAN single point with electric field gradients (24 atoms, 810 k-points): 2.8 min on 4 vCPUs (Intel Xeon).", "Our DFT code, r²SCAN single point with electric field gradients on a coarser k-mesh as a check (24 atoms, 360 k-points): 60 s on 4 vCPUs (Intel Xeon).", "Our DFT code, r²SCAN single point (24 atoms, 360 k-points): 20 s on 16 vCPUs (AMD EPYC).", "Together these used 20 vCPU-minutes."]}}